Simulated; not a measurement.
{"formula": "MnNiCuIn", "space_group": "F-43m", "property": "plasma frequency and Fermi velocity", "method": {"name": "r²SCAN", "program": "The DFT code and BoltzTraP2 26.3.1", "known_error": "In our tests on 28 metals, its plasma frequencies missed the measured ones by 13% in the median and were mostly too high, most of all in the magnets Fe and FeSn, at 1.7 and 2.6 times the measured."}, "notes": ["BoltzTraP2 interpolated the bands from 120 irreducible k-points. The sums over the Fermi surface are at 300 K, without spin–orbit coupling. The plasma frequency is Drude's, unscreened. All electrons are taken to have one mean free path λ, which isn't calculated. Correlations that make electrons heavier are left out.", "These are the figures of the magnetic order that is given, and can change much with that order.", "The remaining notes are on the crystal's structure and ground state.", "r²SCAN can give a metal moments that are too large, or that the real one lacks, and can choose the wrong order."], "values": {"plasma_frequency_eV": 6.87, "rms_fermi_velocity_1e5_m_per_s": 7.77, "resistivity_times_mean_free_path_1e-16_ohm_m2": 8.68, "spin_polarisation_of_current_percent": 48}, "structure": {"cell": {"a": 6.093}, "sites": [["Mn", "4a", 0, 0, 0], ["Ni", "4c", 0.25, 0.25, 0.25], ["Cu", "4d", 0.75, 0.75, 0.75], ["In", "4b", 0.5, 0.5, 0.5]], "relaxed_in": "r²SCAN", "starting_structure": "a calculated one from the Open Quantum Materials Database"}, "ground_state": {"method": "r²SCAN", "program": "dft", "energy_above_hull_meV_per_atom": 55, "magnetic_order": "ferromagnetic"}, "notes_on_the_results": {"notes": ["The mean plasma frequency is 5.92 eV for the majority spin and 3.50 eV for the minority spin, which add in squares. In these sums the two spins have 0.17 and 0.25 states per eV and atom, with root-mean-square velocities of 10.6 and 5.10 × 10⁵ m/s. With one relaxation time, the current's spin polarisation is 48%, in favour of the majority spin."]}, "run_times": {"this_property": ["r²SCAN single point with band energies, 3 runs (4 atoms, 16×16×16 k-mesh, spin-polarised): from 22 s (bands at 56 k-points) to 39 s (bands at 320 k-points) on 4 vCPUs (AMD EPYC), summing to 88 s.", "BoltzTraP2, band interpolation and Boltzmann transport, 2 runs (4 atoms, 7 bands): 16 s (120 irreducible k-points) and 17 s (56 irreducible k-points) on 4 vCPUs (AMD EPYC).", "Together these used 8.1 vCPU-minutes."]}}